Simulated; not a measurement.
{"series": "Rh adatoms on Rh(111), with a pseudomorphic cap beneath them", "what_changes": "the cap", "about": "These values are gathered from the members' own records, and the series may have further members that aren't given here. A pair of members is compared in the methods that have both. The methods disagree on it if two put it in opposite orders, each by more than any stated margin, and it's otherwise too close to tell if one is within that margin. Signs are counted likewise. A percentage is null where the mean size is within the margin. Agreement between methods doesn't show that they're right.", "quantities": [{"quantity": "barrier for hopping, in the easiest direction, in eV", "methods_and_checks": [{"for": ["none"], "about": "Plane-wave PAW in the DFT code. Sites and paths were searched on a learned potential that was corrected to each member's first method, and were converged in every semilocal one, while any hybrid's values are single points. A barrier for hopping is the highest saddle on the lowest route that was found from the adatom's lowest site to a copy of it, less that site's energy. On flat faces, mostly of metals, r²SCAN+rVV10's barriers have a median error of 26% against 87 measurements, which misses our mark of 20%."}, {"for": ["1 Co layer", "2 Co layers", "1 Cu layer", "2 Cu layers", "1 Ru layer", "2 Ru layers", "1 Ir layer", "2 Ir layers"], "about": "Plane-wave PAW in the DFT code. Sites and paths were searched on a learned potential that was corrected to each member's first method, and were converged in every semilocal one, while any hybrid's values are single points. A barrier for hopping is the highest saddle on the lowest route that was found from the adatom's lowest site to a copy of it, less that site's energy. On flat faces, mostly of metals, r²SCAN+rVV10's barriers have a median error of 26% against 87 measurements, which misses our mark of 20%. No strained, capped, alloyed or partly covered metal was among them."}], "members": [{"member": "none", "note": "Its own record lists a doubt.", "PBEsol": 0.144, "r²SCAN+rVV10": 0.134, "RPBE": 0.126}, {"member": "1 Co layer", "note": "Its own record lists a doubt.", "PBEsol": 0.267, "r²SCAN+rVV10": 0.176, "RPBE": 0.029}, {"member": "2 Co layers", "note": "Its own record lists a doubt.", "PBEsol": 0.449, "r²SCAN+rVV10": 0.45, "RPBE": 0.243}, {"member": "1 Cu layer", "note": "Its own record lists a doubt.", "PBEsol": 0.107, "r²SCAN+rVV10": 0.064, "RPBE": 0.091}, {"member": "2 Cu layers", "note": "Its own record lists a doubt.", "PBEsol": 0.111, "r²SCAN+rVV10": 0.118, "RPBE": 0.045}, {"member": "1 Ru layer", "note": "Its own record lists a doubt.", "PBEsol": 0.376, "r²SCAN+rVV10": 0.377, "RPBE": 0.354}, {"member": "2 Ru layers", "note": "Its own record lists a doubt.", "PBEsol": 0.446, "r²SCAN+rVV10": 0.491, "RPBE": 0.426}, {"member": "1 Ir layer", "note": "Its own record lists a doubt.", "PBEsol": 0.236, "r²SCAN+rVV10": 0.25, "RPBE": 0.217}, {"member": "2 Ir layers", "note": "Its own record lists a doubt.", "PBEsol": 0.215, "r²SCAN+rVV10": 0.208, "RPBE": 0.205}], "agreement": {"margin": 0.02, "all methods": {"on_each_member's_sign": {"agree": 9, "disagree": 0}, "on_each_pair's_order": {"agree": 26, "disagree": 6, "too_close_to_tell": 4}}, "r²SCAN+rVV10 against PBEsol": {"on_each_member's_sign": {"agree": 9, "disagree": 0}, "on_each_pair's_order": {"agree": 31, "disagree": 2, "too_close_to_tell": 3}, "mean_difference": -0.00922, "mean_absolute_difference_as_percent_of_the_mean_size": 9.3, "mean_absolute_difference_in_changes_between_members_as_percent_of_their_mean_size": 26.2}, "RPBE against PBEsol": {"on_each_member's_sign": {"agree": 9, "disagree": 0}, "on_each_pair's_order": {"agree": 27, "disagree": 5, "too_close_to_tell": 4}, "mean_difference": -0.0683, "mean_absolute_difference_as_percent_of_the_mean_size": 26.2, "mean_absolute_difference_in_changes_between_members_as_percent_of_their_mean_size": 54.7}}}, {"quantity": "adsorption energy, in eV", "methods_and_checks": ["Plane-wave PAW in the DFT code. Sites and paths were searched on a learned potential that was corrected to each member's first method, and were converged in every semilocal one, while any hybrid's values are single points. An adsorption energy is from the clean slab and the free atom, and is negative where the atom binds. Against 26 measured adsorption energies of metal atoms, nearly all on metals, r²SCAN+rVV10's median error is 26% (0.53 eV; always guessing the measured median gives 15%), and it binds too strongly in 21. That misses our mark of 10%."], "members": [{"member": "none", "note": "Its own record lists a doubt.", "PBEsol": -4.954, "r²SCAN+rVV10": -4.167, "RPBE": -3.642}, {"member": "1 Co layer", "note": "Its own record lists a doubt.", "PBEsol": -6.013, "r²SCAN+rVV10": -5.232, "RPBE": -4.418}, {"member": "2 Co layers", "note": "Its own record lists a doubt.", "PBEsol": -5.922, "r²SCAN+rVV10": -5.321, "RPBE": -4.416}, {"member": "1 Cu layer", "note": "Its own record lists a doubt.", "PBEsol": -4.47, "r²SCAN+rVV10": -3.822, "RPBE": -3.197}, {"member": "2 Cu layers", "note": "Its own record lists a doubt.", "PBEsol": -4.503, "r²SCAN+rVV10": -3.749, "RPBE": -3.15}, {"member": "1 Ru layer", "note": "Its own record lists a doubt.", "PBEsol": -5.925, "r²SCAN+rVV10": -5.143, "RPBE": -4.601}, {"member": "2 Ru layers", "note": "Its own record lists a doubt.", "PBEsol": -5.74, "r²SCAN+rVV10": -4.919, "RPBE": -4.416}, {"member": "1 Ir layer", "note": "Its own record lists a doubt.", "PBEsol": -5.309, "r²SCAN+rVV10": -4.584, "RPBE": -4.07}, {"member": "2 Ir layers", "note": "Its own record lists a doubt.", "PBEsol": -5.316, "r²SCAN+rVV10": -4.549, "RPBE": -4.063}], "agreement": {"margin": 0.02, "all methods": {"on_each_member's_sign": {"agree": 9, "disagree": 0}, "on_each_pair's_order": {"agree": 29, "disagree": 4, "too_close_to_tell": 3}}, "r²SCAN+rVV10 against PBEsol": {"on_each_member's_sign": {"agree": 9, "disagree": 0}, "on_each_pair's_order": {"agree": 32, "disagree": 2, "too_close_to_tell": 2}, "mean_difference": 0.741, "mean_absolute_difference_as_percent_of_the_mean_size": 13.8, "mean_absolute_difference_in_changes_between_members_as_percent_of_their_mean_size": 11.2}, "RPBE against PBEsol": {"on_each_member's_sign": {"agree": 9, "disagree": 0}, "on_each_pair's_order": {"agree": 29, "disagree": 2, "too_close_to_tell": 5}, "mean_difference": 1.35, "mean_absolute_difference_as_percent_of_the_mean_size": 25.3, "mean_absolute_difference_in_changes_between_members_as_percent_of_their_mean_size": 18.4}}}, {"quantity": "barrier for exchange with a surface atom, in eV", "methods_and_checks": ["Plane-wave PAW in the DFT code. Sites and paths were searched on a learned potential that was corrected to each member's first method, and were converged in every semilocal one, while any hybrid's values are single points. In an exchange the adatom takes a surface atom's place, and that atom becomes the adatom. On flat faces, mostly of metals, r²SCAN+rVV10's barriers have a median error of 26% against 87 measurements, which misses our mark of 20%. No strained, capped, alloyed or partly covered metal was among them."], "members": [{"member": "1 Co layer", "note": "Its own record lists a doubt.", "PBEsol": 0.618, "RPBE": 0.697}, {"member": "2 Co layers", "note": "Its own record lists a doubt.", "PBEsol": 0.508, "RPBE": 0.615}, {"member": "1 Cu layer", "note": "Its own record lists a doubt.", "PBEsol": 0.12, "r²SCAN+rVV10": 0.177, "RPBE": 0.383}, {"member": "2 Cu layers", "note": "Its own record lists a doubt.", "PBEsol": 0.258, "r²SCAN+rVV10": 0.255, "RPBE": 0.485}], "agreement": {"margin": 0.02, "all methods": {"on_each_member's_sign": {"agree": 4, "disagree": 0}, "on_each_pair's_order": {"agree": 6, "disagree": 0}}, "RPBE against PBEsol": {"on_each_member's_sign": {"agree": 4, "disagree": 0}, "on_each_pair's_order": {"agree": 6, "disagree": 0}, "mean_difference": 0.169, "mean_absolute_difference_as_percent_of_the_mean_size": 44.9, "mean_absolute_difference_in_changes_between_members_as_percent_of_their_mean_size": 38.5}, "r²SCAN+rVV10 against PBEsol": {"on_each_member's_sign": {"agree": 2, "disagree": 0}, "on_each_pair's_order": {"agree": 1, "disagree": 0}, "mean_difference": 0.027, "mean_absolute_difference_as_percent_of_the_mean_size": 15.9, "mean_absolute_difference_in_changes_between_members_as_percent_of_their_mean_size": 43.5}}}]}